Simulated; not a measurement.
{"formula": "ScHfPdPt", "space_group": "F-43m", "property": "plasma frequency and Fermi velocity", "method": {"name": "r²SCAN", "program": "The DFT code and BoltzTraP2 26.3.1", "known_error": "In our tests on 28 metals, its plasma frequencies missed the measured ones by 13% in the median and were mostly too high, most of all in the magnets Fe and FeSn, at 1.7 and 2.6 times the measured."}, "notes": ["BoltzTraP2 interpolated the bands from 256 irreducible k-points. The sums over the Fermi surface are at 300 K, without spin–orbit coupling. The plasma frequency is Drude's, unscreened. All electrons are taken to have one mean free path λ, which isn't calculated. Correlations that make electrons heavier are left out."], "values": {"plasma_frequency_eV": 5.79, "rms_fermi_velocity_1e5_m_per_s": 5.54, "resistivity_times_mean_free_path_1e-16_ohm_m2": 8.33}, "structure": {"cell": {"a": 6.599}, "sites": [["Sc", "4a", 0, 0, 0], ["Hf", "4b", 0.5, 0.5, 0.5], ["Pd", "4c", 0.25, 0.25, 0.25], ["Pt", "4d", 0.75, 0.75, 0.75]], "relaxed_in": "r²SCAN", "starting_structure": "a calculated one from the Alexandria database"}, "ground_state": {"method": "r²SCAN", "program": "dft", "energy_above_hull_meV_per_atom": 85, "magnetic_order": "none"}, "notes_on_the_results": {"notes": ["On their own k-mesh, these sums have 0.75 states per eV and atom at the Fermi level."]}, "run_times": {"this_property": ["r²SCAN single point with band energies, 5 runs (4 atoms, 9×9×9 k-mesh): from 10 s (bands at 45 k-points) to 31 s (bands at 320 k-points) on 4 vCPUs (AMD EPYC), summing to 97 s.", "BoltzTraP2, band interpolation and Boltzmann transport, 3 runs (4 atoms, 4 bands): from 6 s (45 irreducible k-points) to 9 s (256 irreducible k-points) on 4 vCPUs (AMD EPYC), summing to 22 s.", "Together these used 7.9 vCPU-minutes."]}}